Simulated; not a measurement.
{"formula": "Ba2Au3Al4Sn", "space_group": "P-4m2", "property": "Mössbauer parameters", "of": {"nucleus": "197Au"}, "method": {"name": "r²SCAN", "program": "dft", "known_error": "Those of linear gold(I) were 11 to 38% too small, and those of square-planar gold(III) up to 1.9 mm/s off, most of all where the measured one is near zero."}, "notes": ["Spin–orbit coupling is left out, which can move the gradients at and beside Au and Sn. In our tests it moved some heavy elements' by next to nothing, and Bi's in Bi₂Se₃ by over half.", "The line was fitted to shifts from −1.47 to +2.45 mm/s, so one outside that range may be further off."], "caution": "Some of these results are doubtful; see the notes after them.", "values": {"sites": {"Au1": {"isomer_shift_mm_per_s": null, "quadrupole_splitting_mm_per_s": -1.29, "Vzz_1e21_V_per_m2": -12.2, "asymmetry": 0, "Vzz_axis": "along c"}, "Au2": {"isomer_shift_mm_per_s": null, "quadrupole_splitting_mm_per_s": -0.19, "Vzz_1e21_V_per_m2": -1.76, "asymmetry": 0.37, "Vzz_axis": "along c (towards a neighbouring Al)"}}}, "structure": {"cell": {"a": 4.636, "c": 10.889}, "sites": [["Ba", "2g", 0, 0.5, 0.2535], ["Au", "1a", 0, 0, 0], ["Au", "2g", 0, 0.5, 0.6186], ["Al", "1c", 0.5, 0.5, 0.5], ["Al", "1d", 0, 0, 0.5], ["Al", "2g", 0, 0.5, 0.8588], ["Sn", "1b", 0.5, 0.5, 0]], "relaxed_in": "r²SCAN", "starting_structure": "a calculated one from the Alexandria database"}, "ground_state": {"method": "r²SCAN", "program": "dft", "energy_above_hull_meV_per_atom": 72, "magnetic_order": "none"}, "notes_on_the_results": {"notes": ["The parameters are for atoms at rest. Velocities are for the γ ray of 77.3 keV. The splitting has the sign of eQVzz, for the ground level's tabulated quadrupole moment Q of +547 mb (Stone, IAEA, INDC(NDS)-0833, 2021). A site's number counts its element's sites in the structure's order.", "At Au1 the isomer shift comes out as +3.95 mm/s.", "At Au2 the isomer shift comes out as +5.10 mm/s.", "At Au2, a coarser mesh of k-points changes the quadrupole splitting by 0.01 mm/s.", "By Löwdin's projections in the DFT code, Au1's d orbitals hold 9.63 electrons, and dxy + dx²−y² − (dxz + dyz)/2 − dz² is +0.01, with z along the axis of Vzz; Au2's d orbitals hold 9.56 electrons, and dxy + dx²−y² − (dxz + dyz)/2 − dz² is −0.01, with z along the axis of Vzz. These counts move charge from anions to cations, so they compare only between sites with like neighbours, and to about 0.03 electron. A positive imbalance makes Vzz more positive, but uneven p orbitals, which aren't counted, often outweigh it.", "The isomer shift is against a source in Pt, from the density at the nucleus by a straight line that is fitted to the measured shifts of 12 sites. It misses those by nearly a fifth of their range, so the shift isn't given as a value."]}, "run_times": {"this_property": ["r²SCAN single point with electric field gradients (10 atoms, 1,620 k-points): 1.8 min on 4 vCPUs (Intel Xeon).", "r²SCAN single point with electric field gradients on a coarser k-mesh as a check (10 atoms, 784 k-points): 66 s on 4 vCPUs (Intel Xeon).", "r²SCAN single point (10 atoms, 384 k-points): 66 s on 4 vCPUs (Intel Xeon).", "Together these used 16 vCPU-minutes."]}}